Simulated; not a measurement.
{"formula": "Mg5CrS6", "space_group": "C2/m", "property": "surface energy and band edges", "of": {"face": "(1 3 1)", "termination": "Mg5CrS6, with Mg5CrS6 at 2.61 Å beneath it as cut"}, "method": {"name": "r²SCAN on a slab, with HSE06 for the band edges that are marked so", "program": "dft", "known_error": "Magnets with a gap are untested, and on ten faces of other crystals ionisation energies were on average 0.8 eV too low in r²SCAN and 0.4 eV off in HSE06, and up to 1.7 and 1.1 too low."}, "notes": ["The slab was started in the crystal's magnetic order, and no other was tried at the face.", "The moments are sizes, for each element's outermost atoms, however deep those lie. Each is within a sphere whose radius is about 0.4 of its atom's shortest bond, so a change in that bond at the face changes the value by that alone.", "The cut breaks 12.4 Mg–S (2.59 to 2.63 Å) and 2.5 Cr–S (2.63 Å) bonds per nm², for the two new faces together.", "The slab's atoms weren't shaken in DFT, so any distortion that orders the orbitals at the face may have been missed. In our tests with a U on six faces whose ions have a choice of orbitals, shaking lowered two surface energies, by 12 and 23%.", "The slab is bare and stoichiometric. A learned potential (PET-OMat) chose its cut and starting positions, from which r²SCAN relaxed it, with its middle held. A reconstruction may have been missed.", "The remaining notes are on the crystal's structure and ground state.", "r²SCAN can choose the wrong magnetic order, or give one to a crystal that really has none.", "r²SCAN puts the magnetic metals Cr, Fe and Co too low in energy beside many of their compounds, so this crystal's energy above the hull may be too high."], "caution": "The crystal's structure or ground state is in some doubt; see the notes after the results.", "structure": {"cell": {"a": 6.326, "b": 11.064, "c": 6.323, "beta": 108.52}, "sites": [["Mg", "2a", 0, 0, 0], ["Mg", "4g", 0, 0.333, 0], ["Mg", "4h", 0, 0.1685, 0.5], ["Cr", "2d", 0, 0.5, 0.5], ["S", "4i", 0.2589, 0, 0.7412], ["S", "8j", 0.2544, 0.3337, 0.7524]], "relaxed_in": "r²SCAN", "starting_structure": "a calculated one from the Alexandria database", "slab": {"atoms": 144, "thickness_A": 15.7, "surface_cell": {"a": 8.24, "b": 19.6, "gamma": 84.6}}}, "values": {"surface_energy_J_per_m2": 0.44, "ionisation_energy_eV": 3.62, "electron_affinity_eV": 3.15, "ionisation_energy_hse06_eV": 4.5, "electron_affinity_hse06_eV": 2.42, "gap_at_face_eV": 0.47, "tensile_surface_stress_averaged_over_directions_N_per_m": 1.8, "outer_atoms_move_out_from_slab_middle_A": {"S": 0.07, "Mg": -0.13, "Cr": -0.01}, "moment_within_spheres_of_topmost_atoms_μB": {"Cr": 3.49}, "their_moment_within_spheres_in_the_crystal_μB": {"Cr": 3.44}}, "ground_state": {"method": "r²SCAN", "program": "dft", "energy_above_hull_meV_per_atom": 34, "magnetic_order": "antiferromagnetic"}, "notes_on_the_results": {"notes": ["The remaining notes are on the crystal's structure and ground state.", "Without a U, the gap in r²SCAN of a compound with moments on an open d shell can be several times too narrow."]}, "run_times": {"this_property": ["The learned potential PET-OMat, first guess at the structure, which DFT may not use (24 atoms): 9 s on 4 vCPUs (AMD EPYC).", "The learned potential PET-OMat, screening and relaxations of candidate slabs, 4 runs: from 33 s (at most 96 atoms, 1 face) to 4.0 min (at most 96 atoms, 14 faces) on 16 vCPUs (Intel Xeon), summing to 6.3 min.", "r²SCAN relaxation in a fixed cell, 6 runs (spin-polarised, cell with vacuum): from 50 s (96 atoms, 4 k-points, 6 steps) to 3.9 min (96 atoms, 6 k-points, 5 steps) on 16 vCPUs, summing to 13 min.", "r²SCAN single point, 12 runs (spin-polarised): from 9 s (24 atoms, 90 k-points) to 6.4 min (144 atoms, 8 k-points, cell with vacuum) on 16 vCPUs, summing to 25 min.", "r²SCAN single point with band energies, 5 runs (spin-polarised): from 15 s (24 atoms, 24 k-points, bands at 1 k-point) to 16 min (144 atoms, 6 k-points, bands at 12 k-points, cell with vacuum) on 16 vCPUs, summing to 30 min.", "HSE06 single point with band energies (24 atoms, 24 k-points, bands at 4 k-points, spin-polarised): 26 s on 16 vCPUs (AMD EPYC).", "HSE06 single point, 3 runs (spin-polarised, cell with vacuum): from 10 min (96 atoms, 2 k-points) to 32 min (96 atoms, 4 k-points) on 16 vCPUs (Intel Xeon), summing to 54 min.", "Together these used 34 vCPU-hours.", "These runs were for 3 cuts of its faces together."]}}